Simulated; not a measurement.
{"formula": "RuAsSe", "space_group": "P2_1/c", "property": "Bader charges", "method": {"name": "r²SCAN, with Bader's analysis of the density", "program": "our DFT code", "known_error": "In our tests on over 100 crystals, our DFT code's and VASP's mean charges of an element differed by 0.01 e in the median, and by about 0.3 e at most, in perchlorates, where our DFT code's match a calculation with all the electrons."}, "notes": ["A Bader charge is not an oxidation state: in a salt it's usually smaller, and in an alloy it also counts how the atoms share the space.", "Our own script averages the atoms' charges, and gives any maximum of the density on a bond between two like atoms of a non-metal or metalloid to those atoms."], "caution": "The crystal's structure or ground state is in some doubt; see the notes after the results.", "structure": {"cell": {"a": 6.104, "b": 6.087, "c": 6.173, "beta": 112.47}, "sites": [["Ru", "4e", 0.225, 0.0022, 0.2064], ["As", "4e", 0.3549, 0.1316, 0.6218], ["Se", "4e", 0.1599, 0.6274, 0.3136]], "relaxed_in": "r²SCAN", "starting_structure": "a calculated one from the Materials Project"}, "values": {"mean_charges_e": {"Ru": 0.22, "As": 0.07, "Se": -0.29}, "mean_basin_volumes_Å3": {"Ru": 15.5, "As": 18.2, "Se": 19.4}}, "ground_state": {"method": "r²SCAN", "program": "our DFT code", "energy_above_hull_meV_per_atom": 60, "magnetic_order": "none"}, "notes_on_the_results": {"notes": ["The remaining notes are on the crystal's structure and ground state.", "The crystal lies 60 meV per atom above another structure of this formula, one from our own calculations in space group P2_1/c too but with its atoms arranged differently.", "At its size, the gap in r²SCAN is typically 20 to 40% too narrow, by our tests, and can be under half the real one."]}, "run_times": {"this_property": ["Our DFT code, r²SCAN single point with Bader charges (12 atoms, 180 k-points): 44 s on 4 vCPUs (AMD EPYC)."]}}